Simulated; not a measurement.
{"formula": "SnW(PO4)2", "space_group": "C2/m", "property": "magnetic ground state among collinear orders", "method": {"name": "r²SCAN+U (U = 3 eV on W)", "program": "dft", "known_error": "On oxides and halides with a U in our tests, it told rightly whether a magnet has a net moment or is an antiferromagnet in 158 of 184, missed measured ordered moments by 0.3 μB on average, and gave an order to 10 of 11 that really have none. Its competing phases and elements may have used one too. Put on one zero, their energies agreed within 0.13 meV per atom in nine of ten, but about one magnetic run in fifty ended in another state."}, "notes": ["The moments are spins alone, and a site's is that within a sphere whose radius is about 0.4 of its atom's shortest bond. That holds only a third to three quarters of a 4d or 5d ion's spin.", "The values with spin–orbit coupling rest on a further run, with no atom moved and the spins started along c. All the others leave it out.", "The gap in r²SCAN+U may be too narrow, but a U on Mo or W can also open a gap in a crystal that is really a metal.", "The magnetic orders were compared without spin–orbit coupling, which is strong on W, and can change which is lowest."], "caution": "Some of these results are doubtful; see the notes after them.", "values": {"magnetic_order": "antiferromagnetic", "kind_of_order_is_decided_in_this_method": true, "net_moment_μB_per_formula_unit": 0.0, "site_moments_μB": {"W": [0.92, -0.92]}, "with_spin_orbit": {"sizes_of_spin_moments_μB": {"W": 0.9}}, "without_it_on_the_same_k_points": {"sizes_of_spin_moments_μB": {"W": 0.92}}, "list_of_orders": [{"order": "the ground state's order (spins opposed in half of the W–W pairs at 4.84 Å and all at 7.46 Å)", "energy_meV_per_magnetic_atom": -8.2}, {"order": "spins opposed in half of the W–W pairs at 4.84 Å and none at 7.46 Å", "energy_meV_per_magnetic_atom": -7.1}, {"order": "spins opposed in all of the W–W pairs at 4.84 Å and all at 7.46 Å", "energy_meV_per_magnetic_atom": -3.9}, {"order": "spins opposed in all of the W–W pairs at 4.84 Å and none at 7.46 Å", "energy_meV_per_magnetic_atom": -2.4}, {"order": "parallel spins", "energy_meV_per_magnetic_atom": 0}]}, "structure": {"cell": {"a": 8.071, "b": 5.328, "c": 7.459, "beta": 92.21}, "sites": [["Sn", "2a", 0, 0, 0], ["W", "2c", 0, 0, 0.5], ["P", "4i", 0.364, 0, 0.7217], ["O", "4i", 0.24, 0, 0.5588], ["O", "4i", 0.2903, 0, 0.9039], ["O", "8j", 0.0269, 0.2614, 0.2983]], "relaxed_in": "r²SCAN+U (U = 3 eV on W)", "starting_structure": "a calculated one from the Alexandria database"}, "ground_state": {"method": "r²SCAN+U", "program": "dft", "energy_above_hull_meV_per_atom": 39}, "notes_on_the_results": {"notes": ["By their coarse meshes of k-points, the list's energies can be several meV off.", "The lowest calculated mixture of competing phases rests on the fitted energy of W, with which that metal's compounds are usually off by 0.1 eV for each of its atoms, and seldom by over 0.3. Alloys and other metal-rich compounds of W are left out in r²SCAN+U, and one of them might lower the mixture.", "Spins are opposed in half of the W–W pairs at 4.84 Å and in all at 5.33 Å. The spins form alternating (1 1 −1) layers, 3.9 Å apart.", "This is the lowest state found from seven collinear starts. The list's distances and energies, per W, are from rougher runs with fewer k-points, on the structure relaxed from parallel spins. With the full k-points, and relaxed only where that promised a gain, this state lies 8.2 meV per W below parallel spins. Relaxing this order promised next to no gain, so its structure is the one to which the parallel start relaxed. The list leaves out further states, from −1.3 up.", "The electrons with a U may settle in several states, and this is the lowest that a search found in this cell."]}}